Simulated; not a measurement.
{"formula": "NdRuAsO", "space_group": "P4/nmm", "property": "surface energy and work function", "of": {"face": "(1 0 0)", "termination": "NdRuAsO, with NdRuAsO at 2.04 Å beneath it as cut"}, "method": {"name": "r²SCAN on a slab", "program": "our DFT code", "known_error": "In our r²SCAN tests, work functions were 0.2 eV too low on average and up to 0.7 (37 faces of 16 crystals), and five elements' mean surface energies within 21% of measurement; compounds' are untested."}, "notes": ["The surface stress is rough: in our test on one face of a metal, it went from 0.8 to 1.9 N/m with the mesh and the thickness.", "The cut breaks 11.7 Nd–As (3.38 Å), 5.8 Nd–O (2.35 Å), 5.8 Ru–As (2.42 Å) and 5.8 Ru–Ru (2.89 Å) bonds per nm², for the two new faces together.", "The slab is bare and stoichiometric. A learned potential (PET-OMat) chose its cut and starting positions, from which r²SCAN relaxed it. A reconstruction may have been missed, and no other thickness was tried.", "The remaining notes are on the crystal's structure and ground state.", "Nd is calculated as trivalent, with its 4f electrons held in the core, so their moment and levels are left out. Its PAW file is pslibrary's, regenerated with an added f projector that was set by agreement with VASP."], "values": {"surface_energy_J_per_m2": 1.56, "work_function_eV": 3.81, "tensile_surface_stress_averaged_over_directions_N_per_m": 0.7, "outer_atoms_move_out_from_slab_middle_A": {"Nd": -0.16, "Ru": -0.13, "As": 0.05, "O": -0.02}}, "structure": {"origin_choice": 2, "cell": {"a": 4.089, "c": 8.388}, "sites": [["Nd", "2c", 0.25, 0.25, 0.3624], ["Ru", "2a", 0.75, 0.25, 0], ["As", "2c", 0.25, 0.25, 0.8455], ["O", "2b", 0.75, 0.25, 0.5]], "relaxed_in": "r²SCAN", "starting_structure": "a calculated one from the Materials Project", "slab": {"atoms": 24, "thickness_A": 12.3, "surface_cell": {"a": 4.09, "b": 8.39, "gamma": 90.0}}}, "ground_state": {"method": "r²SCAN", "program": "our DFT code", "energy_above_hull_meV_per_atom": 0, "magnetic_order_without_4f_moments": "none"}, "run_times": {"this_property": ["The learned potential PET-OMat, first guess at the structure, which DFT may not use (8 atoms): 11 s on 4 vCPUs (AMD EPYC).", "The learned potential PET-OMat, screening and relaxations of candidate slabs, 3 runs (at most 112 atoms): from 28 s (1 face) to 5.2 min (13 faces) on 16 vCPUs (AMD EPYC), summing to 6.3 min.", "Our DFT code, r²SCAN relaxation in a fixed cell, 3 runs (cell with vacuum): from 18 s (16 atoms, 81 k-points, 5 steps) to 63 s (24 atoms, 36 k-points, 7 steps) on 16 vCPUs (Intel Xeon), summing to 2.0 min.", "Our DFT code, r²SCAN single point, 3 runs (cell with vacuum): from 15 s (16 atoms, 196 k-points) to 76 s (24 atoms, 84 k-points) on 16 vCPUs, summing to 1.9 min.", "Our DFT code, r²SCAN single point, 3 runs (8 atoms): from 17 s to 1.8 min (both of those: 1,568 k-points) on 4 vCPUs (Intel Xeon), summing to 3.4 min.", "Together these used 3.0 vCPU-hours.", "These runs were for 3 cuts of its faces together."]}}